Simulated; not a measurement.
{"formula": "UHSBr", "space_group": "R3m", "property": "one free layer's structure and bands, and the energy to peel it off the crystal", "method": {"name": "r²SCAN+rVV10", "program": "dft", "known_error": "Layers with moments or a Hubbard U are all but untested against measurement, and in our tests of r²SCAN+rVV10 on others its exfoliation energies lay within the wide scatter of measurements for three crystals and 35% under the one measurement for a fourth, the gaps of 11 monolayers were on average a fifth narrower than tunnelling spectra give on a substrate (which itself narrows them), and the ionisation energies of three dichalcogenides were within 0.15 eV of the usual values on a substrate, so that with the narrow gaps their affinities came out 0.4 to 0.6 eV too large, while wide-gap BN's ionisation energy was 1.5 eV too small."}, "notes": ["A layer's two faces differ, and the crystal's layers all point one way, so the free layer's energy includes that of the field across it, which the crystal lacks.", "The layer is polar, so its ionisation energies and affinities are for its lower face and then its upper one, by the heights in its structure.", "The layer's values leave out spin–orbit coupling, which can narrow a gap by up to about 1 eV, and move its edges, where they have U states.", "The free layer keeps the order of spins that it has within the crystal, and no other was tried.", "With f moments and little or no gap, the free layer can settle with other f orbitals filled than the crystal has, which isn't checked directly, and which probably made an exfoliation energy about 75% too large in one test.", "The shortest contact between the crystal's layers is S–Br.", "The layer was relaxed with about 14 Å of vacuum between its images, keeping its symmetry, and wasn't tested for distortions or unstable vibrations. Its cell is converged to about 0.3% by its stress, with any steps made between relaxations in fixed cells.", "The space group and the ground state are the bulk crystal's, as are the sizes of the errors in the later notes, though their warnings about the method hold for the layer too.", "The remaining notes are on the crystal's structure and ground state.", "A partly filled 5f shell has several states in r²SCAN, and a calculation can end in one that is up to 0.1 eV per atom above the lowest, with another gap and another ranking of the magnetic orders.", "The ground state's moments on uranium are the spins alone, without the orbital moments that spin–orbit coupling brings. The real moments on uranium, and their order, may be quite different, or they may vanish.", "r²SCAN puts the filled 5f levels of uranium too high and the empty ones too low, so the real gap may be much wider than r²SCAN's.", "The ground state's two gaps alone don't show whether spin–orbit coupling has inverted the bands.", "With spin–orbit coupling a gap in r²SCAN+rVV10 is usually too narrow, unless the bands are inverted, so it needn't be nearer the real one than the gap without.", "r²SCAN+rVV10 can choose the wrong magnetic order, or give one to a crystal that really has none."], "caution": "Some of these results are doubtful; see the notes after them.", "structure": {"free_layer": {"layer_group_in_its_standard_setting": "p3m1", "cell": {"a": 3.817, "b": 3.817, "gamma": 120.0}, "columns": ["element", "x", "y", "height_Å", "moment_within_its_sphere_μB"], "atoms": [["U", 0.3333, 0.6667, -0.235, 1.63], ["H", 0.6667, 0.3333, -0.071, 0.01], ["S", 0.0, 0.0, -1.794, -0.07], ["Br", 0.0, 0.0, 1.794, -0.04]], "relaxed_in": "r²SCAN+rVV10"}, "bulk_crystal": {"cell": {"a": 3.817, "c": 19.953}, "sites": [["U", "3a", 0, 0, 0], ["H", "3a", 0, 0, 0.3406], ["S", "3a", 0, 0, 0.5876], ["Br", "3a", 0, 0, 0.7671]], "relaxed_in": "r²SCAN+rVV10", "starting_structure": "a calculated one from the Alexandria database"}}, "values": {"exfoliation_energy_meV_per_Å2": 18.4, "exfoliation_energy_meV_per_atom": 58, "exfoliation_energy_from_a_better_stacking_meV_per_Å2": 18.8, "layer_band_gap_eV": 0.27, "layer_gap_is_direct": true, "layer_valence_top_at": "Γ", "layer_conduction_bottom_at": "Γ", "layer_ionisation_energy_eV": [6.22, 5.08], "layer_electron_affinity_eV": [5.95, 4.81], "layer_step_in_vacuum_level_eV": 1.14, "layer_magnetic_order": "ferromagnetic", "layer_net_moment_μB_per_formula_unit": 2.0, "layer_thickness_between_outermost_nuclei_Å": 3.59, "layer_strain_when_freed_percent": 0.0, "layer_spacing_in_the_crystal_Å": 6.65, "shortest_contact_between_layers_Å": 3.78}, "ground_state": {"method": "r²SCAN+rVV10", "program": "dft", "energy_above_hull_meV_per_atom": 95, "magnetic_order": "ferromagnetic"}, "notes_on_the_results": {"notes": ["By an estimate from runs of rigid layers, whose atoms were then relaxed, the crystal would gain 0.4 meV/Å² by sliding its layers to another stacking.", "Where the edges lie is less sure than the gap, since other valleys may come close.", "The layer's gap in HSE06 isn't given, since that is set up only for a layer with a gap of its own whose two faces' vacuum levels differ by under 0.5 eV.", "In the DFT code's r²SCAN+rVV10, with no dipole correction, the layer's gap is 0.09 eV with spin–orbit coupling and 0.27 eV without. The gaps alone don't show whether it has inverted the bands. Without the dipole correction, the field of the layer's images can move both these results, so neither can be set against the 0.27 eV that it has with that correction. The run with the coupling was started with the spins along the layer's normal.", "The gap with spin–orbit coupling isn't given as a value, since its run lacks a dipole correction."]}, "run_times": {"this_property": ["r²SCAN+rVV10 single point, 5 runs (4 atoms, spin-polarised): from 18 s (64 k-points, cell with vacuum) to 42 s (384 k-points) on 4 vCPUs (Intel Xeon), summing to 2.5 min.", "r²SCAN+rVV10 single point (4 atoms, 384 k-points, spin-polarised): 17 s on 16 vCPUs (Intel Xeon).", "r²SCAN+rVV10 relaxation in a fixed cell, 2 runs (4 atoms, 64 k-points, spin-polarised, cell with vacuum): 22 s (4 steps) and 34 s (5 steps) on 4 vCPUs (Intel Xeon).", "r²SCAN+rVV10 relaxation in a fixed cell (4 atoms, 384 k-points, spin-polarised, 2 steps): 11 s on 16 vCPUs (Intel Xeon).", "r²SCAN+rVV10 single point with band energies, 5 runs (4 atoms, spin-polarised, cell with vacuum): from 15 s (64 k-points, bands at 3 k-points) to 52 s (64 k-points, bands at 79 k-points) on 4 vCPUs (Intel Xeon), summing to 2.3 min.", "r²SCAN+rVV10+SOC single point with band energies, 2 runs (4 atoms, 98 k-points, cell with vacuum): 13 s (bands at 16 k-points) and 16 s (with a search for the band edges over many further k-points) on 16 vCPUs (Intel Xeon).", "Together these used 38 vCPU-minutes."]}}